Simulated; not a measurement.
{"formula": "Zr3N4", "space_group": "Pnma", "property": "point defect", "of": {"defect": "Al on Zr's site", "site": ["Zr", "4c", 0.0691, 0.25, 0.1249]}, "method": {"name": "r²SCAN supercell at one k-point, searched from several starting structures in PBEsol, corrected for its size, and set against HSE06's band edges", "program": "VASP 6.6.1, with our DFT code for the band edges and the permittivity, and pydefect 0.10.1 for the correction", "known_error": "Twenty-four acceptors' levels were 0.26 eV from measured ones on average, and mostly too deep; formation energies were 0.5 eV off for Schottky and Frenkel pairs, nearly all in halides, and a like calculation of neutral oxygen vacancies was 0.8 eV off."}, "notes": ["This Al has no valence electron left to give once the defect's charge is −1, so at +3 the further holes are on the host's atoms, some of which may have formed a new bond. Only the nearest neighbours are listed, so longer bonds may be left out.", "The remaining notes are on the crystal's structure and ground state.", "The gap in r²SCAN is typically 20 to 30% too narrow, by our tests."], "caution": "Some of these results are doubtful; see the notes after them.", "structure": {"cell": {"a": 9.797, "b": 3.282, "c": 10.817}, "sites": [["Zr", "4c", 0.0691, 0.25, 0.1249], ["Zr", "4c", 0.1069, 0.25, 0.5935], ["Zr", "4c", 0.2308, 0.25, 0.8529], ["N", "4c", 0.006, 0.25, 0.7745], ["N", "4c", 0.2624, 0.25, 0.2151], ["N", "4c", 0.3567, 0.25, 0.4819], ["N", "4c", 0.397, 0.25, 0.9723]], "relaxed_in": "r²SCAN", "starting_structure": "a calculated one from the Materials Project"}, "values": {"host_band_gap_eV": 1.98, "stable_charges": [3, -1], "transition_levels": [{"charges": "+3/-1", "above_valence_band_eV": 0.36, "below_conduction_band_eV": 1.62}], "formation_energy_with_fermi_level_at_valence_band_top_eV": {"+3": 1.71, "+2": 2.33, "+1": 3.32, "-1": 3.17}, "formation_energy_with_fermi_level_in_mid_gap_eV": 2.18, "growth_for_these_energies": {"chemical_potentials_from_elements_at_0_K_eV": {"Al": -2.47, "Zr": -3.16}, "in_equilibrium_with": ["solid Zr₄N₅ from OQMD", "solid AlN from the Materials Project"]}}, "ground_state": {"method": "r²SCAN", "program": "our DFT code", "energy_above_hull_meV_per_atom": 0, "magnetic_order": "none"}, "notes_on_the_results": {"notes": ["Charges from +3 to −1 were calculated, in a supercell of 84 atoms whose images lie 9.8 Å apart. There, at one mean-value k-point, away from Γ, VASP relaxed 16 defect structures with PBEsol, and then, with r²SCAN, the best at each charge that the defect held. A relaxation stops, often at its first step in the second functional, once it is predicted to gain under 4 meV more in the first or 8 meV in the second, and that gain is counted. One that runs out of steps may have up to 50 meV left. The size correction (after Kumagai and Oba) uses a static permittivity of 46 to 70 by axis. Of three sites it is on the one that is lowest at a charge of −1, by 0.10 and 0.13 eV in PBEsol. Its other charges were started only there, and on another site its levels may differ.", "Aligned by the mean electrostatic potential, HSE06's valence-band top lies 0.42 eV below r²SCAN's, and its conduction-band bottom 0.15 eV above r²SCAN's, whose gap is 1.41 eV with the supercell's settings. Unless it is said below, a deep level stays put while those edges move, so its depth changes by that edge's shift.", "The level (+3/−1) takes more than one electron at once (negative U), and there the charge +2 lies 0.25 eV higher, +1 lies 0.88 eV higher and 0 lies 0.36 eV higher by a hydrogen-like estimate.", "At a charge of −1, it has 4 N at 1.91 to 2.45 Å, where Zr had 6 N at 2.10 to 2.38 Å (of which 2 N are now 2.62 Å away), and lies 0.3 Å off the site. At a charge of +3, it has 4 N at 1.87 to 1.95 Å, where Zr had 6 N at 2.10 to 2.38 Å (of which 2 N are now 2.59 to 2.73 Å away), and lies 0.6 Å off the site, and one N atom has moved 1.8 Å off its site.", "By these energies the crystal can't form from N₂ at 1000 K and 1 bar (−1.03 eV for N), so the growth that needs the least of that gas is taken, whether or not it is the best."]}, "run_times": {"this_property": ["Our DFT code, r²SCAN single point (28 atoms, 32 k-points): 14 s on 4 vCPUs (AMD EPYC).", "Our DFT code, HSE06 single point with band energies (28 atoms, 48 k-points, bands at 1 k-point): 4.0 min on 16 vCPUs (AMD EPYC).", "Our DFT code, r²SCAN single point with band energies (28 atoms, 81 k-points, bands at 4 k-points): 9 s on 16 vCPUs (AMD EPYC).", "Our DFT code, r²SCAN DFPT Γ-point phonons, permittivity and Born charges with their ground state (28 atoms, 84 k-points, further k-points of its own for the field's response): 3.0 min on 16 vCPUs (AMD EPYC).", "pydefect, finite-size charge corrections, 20 runs: 2 to 4 s each on 4 vCPUs (AMD EPYC), summing to 59 s.", "Its runs, timed or not, include those on the perfect crystal, and any on an element, but not those behind its hull of competing phases."]}}